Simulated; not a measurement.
{"formula": "Mg2TiO4", "space_group": "P4_122", "property": "Raman spectrum", "method": {"name": "harmonic modes at Γ, from force constants, Born charges and Raman tensors by perturbation theory in r²SCAN, with Placzek's formula for a powder's areas at 532 nm and 300 K, off resonance", "program": "The DFT code, with our own scripts for the modes, their symmetries and their areas", "known_error": "In our tests on 40 insulators, half of 110 measured Raman lines were met within 1.4%, and nine in ten within 7%; the line of largest area was the one that is measured strongest in 8 of 10 crystals (whose spectra we took from memory), and no efficiency was set against a measured one."}, "notes": ["Strongest means of largest area. Widths aren't calculated, and a narrow line may stand taller.", "Stability away from Γ wasn't calculated.", "The remaining notes are on the crystal's structure and ground state.", "In a wide-gap oxide of Ti, V, Nb, Ta, Mo or W, the gap in r²SCAN is typically 0 to 15% below the measured edge of absorption, by our tests."], "structure": {"cell": {"a": 5.978, "c": 8.395}, "sites": [["Mg", "4a", 0, 0.2484, 0], ["Mg", "4c", 0.2521, 0.2521, 0.375], ["Ti", "4b", 0.5, 0.2365, 0], ["O", "8d", 0.0265, 0.2627, 0.7523], ["O", "8d", 0.2607, 0.4831, 0.9834]], "relaxed_in": "r²SCAN", "starting_structure": "a calculated one from the Materials Cloud three-dimensional crystals database, as copied in the data set Massive Atomic Diversity"}, "values": {"lines_allowed_by_symmetry": 50, "strongest_line_cm-1": 729, "strongest_line_percent_of_area": 22, "strongest_line_efficiency_1e-9_per_cm_per_sr": 110, "total_efficiency_1e-9_per_cm_per_sr": 480, "lines": [{"frequency_cm-1": 125, "symmetry": "B2", "area_percent_of_strongest": 26, "kinetic_energy_and_motion": "Ti 64%, Mg 18%, O 18%"}, {"frequency_cm-1": 267, "symmetry": "B2", "area_percent_of_strongest": 35, "kinetic_energy_and_motion": "O 44%, Mg 39%, Ti 17%"}, {"frequency_cm-1": 293, "symmetry": "A1", "area_percent_of_strongest": 60, "kinetic_energy_and_motion": "Mg 47%, Ti 41%"}, {"frequency_cm-1": 336, "symmetry": "E", "area_percent_of_strongest": "<1", "kinetic_energy_and_motion": "O 67%, Mg 18%"}, {"frequency_cm-1": 339, "symmetry": "A1", "area_percent_of_strongest": 25, "kinetic_energy_and_motion": "O 84%, Mg 16%"}, {"frequency_cm-1": 381, "symmetry": "A1", "area_percent_of_strongest": 20, "kinetic_energy_and_motion": "Mg 54%, O 37%"}, {"frequency_cm-1": 412, "symmetry": "A1", "area_percent_of_strongest": 42, "kinetic_energy_and_motion": "O 81%, Mg 19%; stretches Mg–O"}, {"frequency_cm-1": 581, "symmetry": "E", "area_percent_of_strongest": "<1", "kinetic_energy_and_motion": "O 79%; stretches Mg–O and Ti–O"}, {"frequency_cm-1": 602, "symmetry": "E", "area_percent_of_strongest": 15, "kinetic_energy_and_motion": "O 83%; stretches Ti–O and Mg–O"}, {"frequency_cm-1": 729, "symmetry": "A1", "area_percent_of_strongest": 100, "kinetic_energy_and_motion": "O 94%; stretches Ti–O"}], "other_lines_cm-1": [151, 170, 181, 191, 233, 240, 255, 270, 272, 273, 290, 304, 325, 349, 351, 374, 385, 387], "optical_modes_by_where_symmetry_allows_them": {"Raman": "9A1 + 10B1 + 11B2", "infrared": "11A2", "Raman and infrared": "20E"}, "mean_electronic_permittivity": 3.79}, "ground_state": {"method": "r²SCAN", "program": "dft", "energy_above_hull_meV_per_atom": 5, "magnetic_order": "none"}, "notes_on_the_results": {"notes": ["Of the 50 lines, 10 are described in full, and 22 of the highest aren't listed at all. What is described has about 72% of the area, and takes in the 8 strongest.", "Polar modes are given at their transverse frequencies, with only the Raman area that is scattered near those. Their longitudinal and oblique waves scatter at other frequencies, up to 782 cm⁻¹, and are left out of the lines, the total and the shares."]}, "run_times": {"this_property": ["r²SCAN DFPT Γ-point phonons, permittivity and Born charges with their ground state (28 atoms, 36 k-points): 5.8 min on 16 vCPUs (AMD EPYC).", "r²SCAN DFPT Raman tensors and χ⁽²⁾ with their ground state (28 atoms, 18 k-points, 4×4×4 k-mesh for the field's response in a reduced basis): 6.6 min on 16 vCPUs (AMD EPYC).", "Together these used 3.3 vCPU-hours."]}}